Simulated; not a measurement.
{"formula": "Rh2IrIn3", "space_group": "Cmmm", "property": "Bader charges", "method": {"name": "r²SCAN, with Bader's analysis of the density", "program": "our DFT code", "known_error": "In our tests on over 100 crystals, our DFT code's and VASP's mean charges of an element differed by 0.01 e in the median, and by about 0.3 e at most, in perchlorates, where our DFT code's match a calculation with all the electrons."}, "notes": ["Sites are numbered by element in the order of the structure's list, and are given only where an element's atoms differ by 0.05 e or more.", "A Bader charge is not an oxidation state: in a salt it's usually smaller, and in an alloy it also counts how the atoms share the space.", "Our own script averages the atoms' charges, and gives any maximum of the density on a bond between two like atoms of a non-metal or metalloid to those atoms.", "Electrons between the atoms, as in an electride, count as an atom's unless the density has a maximum there.", "The values leave out spin–orbit coupling."], "structure": {"cell": {"a": 4.56, "b": 13.679, "c": 6.367}, "sites": [["Rh", "2a", 0, 0, 0], ["Rh", "2d", 0, 0, 0.5], ["Rh", "4i", 0, 0.3332, 0], ["Ir", "4j", 0, 0.333, 0.5], ["In", "4l", 0, 0.5, 0.2486], ["In", "8n", 0, 0.1659, 0.2476]], "relaxed_in": "r²SCAN", "starting_structure": "a calculated one from the Alexandria database"}, "values": {"mean_charges_e": {"Rh": -0.66, "Ir": -0.99, "In": 0.77}, "charges_of_unlike_sites_e": {"Rh1": -0.71, "Rh2": -0.62, "Rh3": -0.66}, "mean_basin_volumes_Å3": {"Rh": 17.8, "Ir": 20.3, "In": 14.4}}, "ground_state": {"method": "r²SCAN", "program": "our DFT code", "energy_above_hull_meV_per_atom": 33, "magnetic_order": "none"}, "run_times": {"this_property": ["Our DFT code, r²SCAN single point with Bader charges (12 atoms, 432 k-points): 50 s on 4 vCPUs (AMD EPYC)."]}}